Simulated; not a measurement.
{"formula": "GaSb", "space_group": "F-43m", "property": "the elastic constants, and the bulk, shear and Young's moduli", "method": {"name": "small strains, starting from the crystal as relaxed in LDA", "program": "our DFT code", "run_in": "LDA", "as_run": ["Our DFT code strained the relaxed crystal, in LDA."], "in_general": "The cell is strained slightly along each independent direction, its atoms are relaxed, and the elastic constants are read from the stresses, in the ground state's own method and magnetic order. The moduli are Hill's means for a dense polycrystal at 0 K. They say how a perfect crystal gives at first, and nothing of when it yields or breaks. Our DFT code, VASP or ABINIT gives the forces and stresses, and our own scripts fit the constants to them. Outside our DFT code they also relax the atoms, and they correct VASP's stress for its cutoff."}, "notes": ["Our DFT code strained the relaxed crystal, in LDA."], "values": {"bulk_modulus_in_GPa": 56, "shear_modulus_in_GPa": 33, "Young's_modulus_in_GPa": 83}, "structure": {"cell": {"a": 6.049}, "sites": [["Ga", "4a", 0, 0, 0], ["Sb", "4c", 0.25, 0.25, 0.25]], "relaxed_in": "LDA", "starting_structure": "a calculated one from the Materials Project"}, "notes_on_the_results": {"notes": ["Elastic constants in GPa (atoms relaxed under strains of about 2%): C₁₁ = 86.6, C₁₂ = 40.1, C₄₄ = 42.5.", "A polycrystal, by Hill's mean: bulk modulus 55.6 GPa, shear modulus 33.4 GPa, Young's modulus 83.4 GPa, Poisson's ratio 0.25."]}, "run_times": {"this_calculation": ["Our DFT code, LDA relaxation in a fixed cell for the elastic constants, 2 runs (2 atoms, 19×19×19 k-mesh, 3 steps): 16 to 19 s each on 16 vCPUs (Intel Xeon)."]}}